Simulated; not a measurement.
{"formula": "Na3Sc3TiTe8", "space_group": "R-3m", "property": "electric field gradients and quadrupole couplings", "method": {"name": "r²SCAN+rVV10", "program": "dft", "known_error": "In our tests on 74 crystals, 83 quadrupole couplings of various elements lay typically 10% from the measured ones, and within 25% four times in five, though small ones can be far off."}, "notes": ["The gradients are for atoms at rest. Vzz is the tensor's principal value of largest size. A coupling is the size of eQVzz/h, for the isotope's tabulated quadrupole moment Q (Stone, IAEA, INDC(NDS)-0833, 2021). A site's number counts its element's sites in the structure's order.", "Spin–orbit coupling is left out, which can move the gradients at and beside Te. In our tests it moved some heavy elements' by next to nothing, and Bi's in Bi₂Se₃ by over half.", "The remaining notes are on the crystal's structure and ground state.", "With spin–orbit coupling a gap in r²SCAN+rVV10 is usually too narrow, so it needn't be nearer the real one than the gap without."], "caution": "The crystal's structure or ground state is in some doubt; see the notes after the results.", "values": {"sites": {"Na": {"Vzz_1e21_V_per_m2": -0.143, "asymmetry": 0.1, "Vzz_axis": "at 41° to its shortest bond (to Te)", "isotope": "23Na", "quadrupole_coupling_size_MHz": 0.359, "highest_NQR_line_MHz": 0.18}, "Sc": {"Vzz_1e21_V_per_m2": -0.68, "asymmetry": 0.11, "isotope": "45Sc", "quadrupole_coupling_size_MHz": 3.6, "highest_NQR_line_MHz": 0.77}, "Ti": {"Vzz_1e21_V_per_m2": -0.85, "asymmetry": 0.0, "isotope": "49Ti", "quadrupole_coupling_size_MHz": 5.08, "highest_NQR_line_MHz": 1.09}, "Te1": {"Vzz_1e21_V_per_m2": 0.42, "asymmetry": 0.0}, "Te2": {"Vzz_1e21_V_per_m2": 9.37, "asymmetry": 0.12}}}, "structure": {"cell": {"a": 8.256, "c": 22.488}, "sites": [["Na", "9d", 0.5, 0, 0.5], ["Sc", "9e", 0.5, 0, 0], ["Ti", "3a", 0, 0, 0], ["Te", "6c", 0, 0, 0.2585], ["Te", "18h", 0.1622, 0.8378, 0.0726]], "relaxed_in": "r²SCAN+rVV10", "starting_structure": "a calculated one from the Alexandria database"}, "ground_state": {"method": "r²SCAN+rVV10", "program": "dft", "energy_above_hull_meV_per_atom": 34, "magnetic_order": "none"}, "notes_on_the_results": {"notes": ["Among the atoms of Na, Vzz lies along 3 different directions.", "The remaining notes are on the crystal's structure and ground state.", "In r²SCAN+rVV10, a gap as narrow as this crystal's is often half the real one, or less.", "Spin–orbit coupling takes the ground state's density of states at the Fermi level from 0.00 to 0.10 per eV per atom."]}, "run_times": {"this_property": ["r²SCAN+rVV10 single point with electric field gradients (15 atoms, 108 k-points): 49 s on 4 vCPUs (Intel Xeon)."]}}